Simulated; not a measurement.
{"formula": "CuS3O9", "space_group": "Cc", "property": "orbital make-up of the electronic states", "method": {"name": "r²SCAN, with Löwdin's projections of the states", "program": "our DFT code", "known_error": "In our tests on 61 crystals, our DFT code and VASP agreed within 0.05 eV on a centre and 1 point on a share nine times in ten, but another choice of orbitals often changes a share by 10 to 60% of itself, and typically moves a centre by 0.1 eV, or by 0.3 for an early metal's d and 0.7 for a metal's p."}, "notes": ["Our DFT code projects the states on free atoms' orbitals, made orthogonal by Löwdin's method, and our own script averages over energy, so counts and shares are approximate.", "A shell's centre is the mean energy of the middle 80% of its filled states, over all its element's atoms, and its marks are the means around their 10% and 90% points. Its count includes its share of the bonds, so a formally empty shell has one too.", "What a shell has below the lowest energy that is counted, as in the 2s bands of N, O and F, is left out, so its count can be short.", "Energies are from the valence-band top, and states are counted down to −12 eV. A shell may have gaps between its marks, so its centre is a mean and needn't be a level. Weight in a distant band can pull a mark far out, and the centre too.", "The shares of the highest filled and the lowest empty state are means over any states that are degenerate with them. Those within 0.3 eV can differ, since a flatter band nearby can outweigh that state.", "The rest of the states lies in shells that aren't named, such as most elements' outer s, or in no orbital, as between the atoms. Most metals' empty p shells aren't projected on, so their neighbours' counts and shares take in part of that weight.", "The remaining notes are on the crystal's structure and ground state.", "r²SCAN binds monovalent Cu in oxides too weakly against divalent Cu and the metal, by about 0.1 eV for each Cu atom in our test against measurement. So it makes Cu₂O unstable against CuO and Cu, though the real one is stable.", "r²SCAN can choose the wrong magnetic order, or give one to a crystal that really has none."], "caution": "The crystal's structure or ground state is in some doubt; see the notes after the results.", "structure": {"cell": {"a": 13.399, "b": 7.485, "c": 8.819, "beta": 126.75}, "sites": [["Cu", "4a", 0, 0.2422, 0], ["S", "4a", 0.1026, 0.457, 0.8038], ["S", "4a", 0.2379, 0.039, 0.7593], ["S", "4a", 0.364, 0.4897, 0.6234], ["O", "4a", 0.0514, 0.3308, 0.6548], ["O", "4a", 0.0801, 0.3531, 0.251], ["O", "4a", 0.0824, 0.4232, 0.947], ["O", "4a", 0.1643, 0.0405, 0.0726], ["O", "4a", 0.253, 0.4335, 0.9143], ["O", "4a", 0.3202, 0.3352, 0.6608], ["O", "4a", 0.3321, 0.0756, 0.4106], ["O", "4a", 0.3925, 0.3534, 0.2418], ["O", "4a", 0.4629, 0.46, 0.601]], "relaxed_in": "r²SCAN", "starting_structure": "a calculated one from the Alexandria database"}, "values": {"filled_shells": {"Cu 3d": {"electrons_per_atom": 9.2, "centre_eV": -1.88, "lower_mark_eV": -4.5, "upper_mark_eV": -0.5}, "S 3p": {"electrons_per_atom": 1.6, "centre_eV": -6.09, "lower_mark_eV": -9.8, "upper_mark_eV": -2.7}, "O 2p": {"electrons_per_atom": 4.8, "centre_eV": -3.55, "lower_mark_eV": -7.7, "upper_mark_eV": -1.0}}, "shares_within_0.3_eV_of_the_valence_band_top_percent": {"Cu 3d": 59, "O 2p": 32, "S 3p": 3, "the rest": 6}, "shares_within_0.3_eV_of_the_conduction_band_bottom_percent": {"Cu 3d": 67, "O 2p": 25, "S 3p": 1, "the rest": 6}, "shares_of_the_highest_filled_state_percent": {"Cu 3d": 58, "O 2p": 33, "S 3p": 3, "the rest": 7}, "shares_of_the_lowest_empty_state_percent": {"Cu 3d": 66, "O 2p": 26, "S 3p": 1, "the rest": 6}}, "ground_state": {"method": "r²SCAN", "program": "our DFT code", "energy_above_hull_meV_per_atom": 29, "magnetic_order": "antiferromagnetic"}, "notes_on_the_results": {"notes": ["The remaining notes are on the crystal's structure and ground state.", "Without a U, the gap in r²SCAN of a compound with moments on an open d shell can be several times too narrow."]}, "run_times": {"this_property": ["Our DFT code, r²SCAN single point with density of states (52 atoms, 48 k-points, 320-point k-mesh for the density of states, spin-polarised): 18 min on 16 vCPUs (AMD EPYC)."]}}